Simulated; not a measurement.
{"formula": "Sr2Cu2CoAlO7", "space_group": "Ima2", "property": "relaxed structure and formation energy", "method": {"name": "r²SCAN+U (U = 3 eV on Cu and 2.3 eV on Co)", "program": "dft", "known_error": "On oxides, oxysalts and halides of mono- and divalent Cu in our tests, each left out of the fit of its elements' energies, it missed measured formation enthalpies by 0.02 eV per atom on average. Its competing phases and elements may have used any of our builds. Put on one zero, their energies agreed within 0.13 meV per atom in nine of ten, but about one magnetic run in fifty ended in another state."}, "notes": ["A learned potential took the relaxation's first steps, and DFT finished it. No distortion of lower symmetry was looked for, except any that an order of spins or orbitals brings, so the crystal may be unstable against one.", "The hull is built from a list of measured and predicted phases of these elements, in the same method. Most of those were relaxed by a learned potential and then loosely by DFT, which in a few left the potential's cell as it was.", "The energies of the metals with a U, and of O₂, F₂ and Cl₂, each have a shift that is fitted to measured formation enthalpies.", "A label such as O1 counts that element's sites, in the structure's order.", "In our tests on ten oxides and oxychlorides of divalent Cu, the gap in r²SCAN with a U missed measured ones by 0.4 eV on average, and was from 1.0 too narrow to 0.4 too wide.", "r²SCAN+U can choose the wrong magnetic order, or give one to a crystal that really has none.", "Where Cu is beyond divalent, the gap and the moments can be false: r²SCAN with a U gave both to LaCuO₃, whose films are paramagnetic metals (Wang et al., arXiv:2504.07369, 2025)."], "caution": "Some of these results are doubtful; see the notes after them.", "structure": {"cell": {"a": 22.619, "b": 5.338, "c": 5.288}, "sites": [["Sr", "8c", 0.1497, 0.0099, 0], ["Cu", "8c", 0.0604, 0.5006, 0.007], ["Co", "4b", 0.25, 0.561, 0.9644], ["Al", "4a", 0, 0, 0.0065], ["O", "4b", 0.25, 0.6083, 0.6057], ["O", "8c", 0.0542, 0.1781, 0.1853], ["O", "8c", 0.0549, 0.6772, 0.3303], ["O", "8c", 0.1724, 0.025, 0.515]], "relaxed_in": "r²SCAN+U (U = 3 eV on Cu and 2.3 eV on Co)", "before_relaxation": {"source": "a calculated one from the Materials Project", "space_group": "Ima2", "cell": {"a": 22.924, "b": 5.391, "c": 5.327}, "sites": [["Sr", "8c", 0.1505, 0.012, 0], ["Cu", "8c", 0.0591, 0.501, 0.0071], ["Co", "4b", 0.25, 0.5638, 0.9661], ["Al", "4a", 0, 0, 0.0057], ["O", "4b", 0.25, 0.6035, 0.6034], ["O", "8c", 0.054, 0.1782, 0.1858], ["O", "8c", 0.0552, 0.6763, 0.3308], ["O", "8c", 0.1735, 0.0255, 0.5189]]}}, "values": {"formation_energy_eV_per_atom": -2.068, "energy_above_hull_meV_per_atom": 81, "band_gap_eV": 1.61, "gap_is_direct": true, "least_direct_gap_eV": 1.61, "density_g_per_cm3": 5.2, "volume_Å3_per_atom": 12.28, "magnetic_order": "antiferromagnetic", "kind_of_order_is_decided_in_this_method": true, "net_moment_μB_per_formula_unit": 0.0, "dimensions_of_bonding": 3, "is_polar": true, "nearest_neighbours_Å": {"Al–O": 1.82, "Co–O": 1.83, "Cu–O": 1.96, "Sr–O": 2.42}, "neighbours": {"Sr": "7 O at 2.42 to 2.90 Å [2 more O at 3.20 to 3.29 Å]", "Cu": "5 O (3 at 1.96, 1 at 1.97 and 1 at 2.54 Å) and 1 Cu at 2.73 Å", "Co": "4 O (2 at 1.83, 1 at 1.91 and 1 at 1.92 Å) [CoO₄, with angles of 100, 105 and 146°]", "Al": "4 O at 1.82 Å [AlO₄ tetrahedron, angles 94 to 118°]", "O1": "2 Co at 1.91 and 1.92 Å (121° apart) and 2 Sr at 2.42 Å", "O2 and O3": "1 Al at 1.82 Å, 2 Cu at 1.96 to 1.97 Å and 1 Sr at 2.53 to 2.54 Å", "O4": "1 Co at 1.83 Å, 1 Cu at 2.54 Å and 4 Sr at 2.54 to 2.90 Å"}, "shortest_distances_of_other_pairs_Å": {"Cu–Al": 2.97, "Sr–Cu": 3.3, "Sr–Co": 3.31, "Co–Co": 3.33, "Sr–Al": 3.39, "Sr–Sr": 3.68, "Al–Al": 3.76}, "lowest_mixture_of_other_formulas": [{"formula": "Sr3Al4O9", "space_group": "P-1", "share_of_atoms": 0.308, "formation_energy_eV_per_atom": -3.38, "structure_is_by_analogy": true}, {"formula": "SrCo2O4", "space_group": "Pmmn", "share_of_atoms": 0.269, "formation_energy_eV_per_atom": -1.83, "structure_is_by_analogy": true}, {"formula": "SrCuO2", "space_group": "Cmcm", "share_of_atoms": 0.231, "formation_energy_eV_per_atom": -1.993, "structure_is_from": "the Materials Project"}, {"formula": "CuO", "space_group": "C2/c", "share_of_atoms": 0.192, "formation_energy_eV_per_atom": -0.813, "structure_is_from": "the Materials Project"}], "energy_above_that_mixture_meV_per_atom": 81}, "notes_on_the_results": {"notes": ["Through its 7 O, Sr shares edges with 4 Sr, 4 Cu, 2 Co and 1 Al, and corners with 5 Sr and 2 Co. Through its 5 O, Cu shares edges with 4 Sr, and corners with 4 Cu (Cu–O–Cu 147°), 1 Co and 4 Al. Through its 4 O, Co shares edges with 4 Sr, and corners with 4 Sr, 2 Cu and 2 Co (Co–O–Co 121°). Through its 4 O, Al shares edges with 2 Sr, and corners with 8 Cu.", "The formation energy is relative to fcc Sr (ferromagnetic in r²SCAN, unlike the real metal; the moments lower that metal by about 8 meV per Sr atom), Cu's fitted energy, Co's fitted energy, fcc Al and O₂'s fitted energy.", "No other structure of this formula was found to lie lower.", "Occupations of the d shells' natural orbitals, out of 1 for each spin, with U = 2.3 eV on Co and 3 eV on Cu: Cu, majority 1.00 × 3, 0.98 × 2 and minority 1.00 × 3, 0.97, 0.41; Co, majority 1.00 × 2, 0.99 × 2, 0.98 and minority 0.99, 0.39, 0.24, 0.21, 0.20.", "The electrons with a U may settle in several states, and this is the lowest that a search found in this cell.", "The band gap is direct, at the zone-boundary point k = (0, 0.5, 0.5). Here k is in the reciprocal axes of the conventional cell."]}, "run_times": {"relaxation_and_ground_state": ["The learned potential PET-OMat, first guess at the structure, which DFT may not use (26 atoms): 13 s on 4 vCPUs (AMD EPYC).", "r²SCAN+U single point, 6 runs (26 atoms): from 27 s (24 k-points, spin-polarised, light settings) to 46 s (36 k-points, spin-polarised) on 4 vCPUs (AMD EPYC), summing to 3.6 min.", "r²SCAN+U single point, 26 runs (spin-polarised): from 18 s (26 atoms, 64 k-points, light settings) to 58 s (26 atoms, 147 k-points) on 16 vCPUs (AMD EPYC), summing to 15 min.", "r²SCAN+U search for the lowest filling of the orbitals, 2 runs (26 atoms, 9 k-points, spin-polarised, light settings): 36 s to 8.3 min each on 4 vCPUs (AMD EPYC).", "r²SCAN+U relaxation, 4 runs (26 atoms, spin-polarised): from 35 s (36 k-points, 6 steps) to 57 s (147 k-points, 6 steps) on 16 vCPUs (AMD EPYC), summing to 2.7 min.", "r²SCAN+U single point with band energies, 2 runs (26 atoms, 147 k-points, spin-polarised): 58 s (bands at 20 k-points) and 71 s (bands at 82 k-points) on 16 vCPUs (AMD EPYC).", "Together these used 6.1 vCPU-hours."]}}